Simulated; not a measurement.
{"formula": "Hf2Ti4In3", "space_group": "C2/m", "property": "relaxed structure and formation energy", "method": {"name": "r²SCAN", "program": "dft", "known_error": "On alloys and other crystals with few anions or none in our tests, it missed measured formation enthalpies by 0.05 eV per atom and volumes by 1.5% on average. Its competing phases and elements may have used any of our builds. Put on one zero, their energies agreed within 0.13 meV per atom in nine of ten, but about one magnetic run in fifty ended in another state."}, "notes": ["A learned potential took the relaxation's first steps, and DFT finished it. No distortion of lower symmetry was looked for, except any that an order of spins or orbitals brings, so the crystal may be unstable against one.", "The values with spin–orbit coupling rest on a further run, with no atom moved and the spins started along c. All the others leave it out.", "The hull is built from a list of measured and predicted phases of these elements, in the same method. Most of those were relaxed by a learned potential and then loosely by DFT, which in a few left the potential's cell as it was.", "In our tests the cohesive energies of 22 transition metals missed by 0.4 eV per atom on average, and a compound carries its elements' errors in proportion.", "The states at the Fermi level are averaged over about 0.1 eV.", "A label such as Ti1 counts that element's sites, in the structure's order.", "The formation energy is relative to hcp Hf, ω-Ti (lower in r²SCAN than its usual form) and tetragonal In.", "Our list of phases has no other structure of this formula, so none was compared.", "r²SCAN can give a metal moments that are too large, or that the real one lacks, and can choose the wrong order."], "caution": "Some of these results are doubtful; see the notes after them.", "structure": {"cell": {"a": 15.002, "b": 3.236, "c": 7.922, "beta": 111.78}, "sites": [["Hf", "4i", 0.3343, 0, 0.0011], ["Ti", "4i", 0.1987, 0, 0.3355], ["Ti", "4i", 0.4619, 0, 0.6689], ["In", "2a", 0, 0, 0], ["In", "4i", 0.1358, 0, 0.6564]], "relaxed_in": "r²SCAN", "before_relaxation": {"source": "a calculated one from the Alexandria database", "space_group": "C2/m", "cell": {"a": 14.999, "b": 3.222, "c": 7.926, "beta": 111.18}, "sites": [["Hf", "4i", 0.3338, 0, 0], ["Ti", "4i", 0.2013, 0, 0.3341], ["Ti", "4i", 0.457, 0, 0.6713], ["In", "2a", 0, 0, 0], ["In", "4i", 0.131, 0, 0.653]]}}, "values": {"formation_energy_eV_per_atom": -0.199, "energy_above_hull_meV_per_atom": 27, "cohesive_energy_eV_per_atom": 4.49, "band_gap_eV": 0.0, "states_at_fermi_level_per_eV_per_atom": 0.49, "unenhanced_sommerfeld_coefficient_mJ_per_K2_per_mol_of_atoms": 1.14, "density_g_per_cm3": 8.3, "volume_Å3_per_atom": 19.84, "magnetic_order": "antiferromagnetic", "kind_of_order_is_decided_in_this_method": true, "net_moment_μB_per_formula_unit": 0.0, "formation_energy_with_spin_orbit_eV_per_atom": -0.203, "band_gap_with_spin_orbit_eV": 0.0, "states_at_fermi_level_with_spin_orbit_per_eV_per_atom": 0.49, "dimensions_of_bonding": 3, "is_polar": false, "nearest_neighbours_Å": {"Ti–Ti": 2.89, "Ti–In": 2.93, "Hf–In": 2.97}, "neighbours": {"Hf": "5 In (2 at 2.97, 2 at 3.05 and 1 at 3.21 Å), 4 Hf (2 at 3.00 and 2 at 3.24 Å) and 3 Ti (2 at 3.00 and 1 at 3.20 Å) [cuboctahedron]", "Ti1": "6 Ti (2 at 2.89, 2 at 2.97 and 2 at 3.24 Å), 4 In (2 at 2.94, 1 at 3.02 and 1 at 3.17 Å) and 2 Hf at 3.00 Å [anticuboctahedron]", "Ti2": "5 Ti (2 at 2.89, 2 at 3.24 and 1 at 3.28 Å), 6 In (2 at 2.93, 2 at 2.95 and 2 at 3.10 Å) and 1 Hf at 3.20 Å [anticuboctahedron]", "In1": "6 Ti (4 at 2.95 and 2 at 3.17 Å), 4 Hf at 2.97 Å and 2 In at 3.24 Å [cuboctahedron]", "In2": "7 Ti at 2.93 to 3.10 Å, 3 Hf (2 at 3.05 and 1 at 3.21 Å) and 2 In at 3.24 Å [anticuboctahedron]"}, "lowest_mixture_of_other_formulas": [{"formula": "Hf3Ti2In3", "space_group": "P6_3/mcm", "share_of_atoms": 0.593, "formation_energy_eV_per_atom": -0.24, "structure_is_by_analogy": true}, {"formula": "Ti3In", "space_group": "I4/mmm", "share_of_atoms": 0.296, "formation_energy_eV_per_atom": -0.197, "structure_is_from": "the Materials Project"}, {"formula": "Ti2In", "space_group": "I4/mmm", "share_of_atoms": 0.111, "formation_energy_eV_per_atom": -0.227, "structure_is_from": "OQMD"}], "energy_above_that_mixture_meV_per_atom": 27}, "notes_on_the_results": {"notes": ["In its magnetic order, a distortion strains the crystal by up to 0.4% and shifts atoms by up to 0.01 Å, which is averaged out in the structure that is given."]}, "run_times": {"relaxation_and_ground_state": ["The learned potential PET-MAD, first guess at the structure, which DFT may not use (9 atoms): 15 s on 4 vCPUs (Intel Xeon).", "r²SCAN single point, 2 runs (9 atoms): 20 s (240 k-points, light settings) and 26 s (60 k-points, spin-polarised) on 4 vCPUs (AMD EPYC).", "r²SCAN single point, 37 runs (spin-polarised): from 7 s (9 atoms, 240 k-points, light settings) to 1.8 min (18 atoms, 144 k-points, light settings) on 16 vCPUs (AMD EPYC), summing to 22 min.", "r²SCAN relaxation, 3 runs (spin-polarised): from 64 s (9 atoms, 240 k-points, 9 steps) to 74 s (18 atoms, 120 k-points, 7 steps) on 16 vCPUs (AMD EPYC), summing to 3.5 min.", "r²SCAN single point, 4 runs (9 atoms, spin-polarised, light settings): from 98 s (240 k-points) to 2.1 min (288 k-points) on 16 vCPUs (AMD EPYC), summing to 7.3 min.", "r²SCAN single point with band energies (18 atoms, 384 k-points, bands at 314 k-points, spin-polarised): 3.9 min on 16 vCPUs (AMD EPYC).", "r²SCAN single point with density of states (18 atoms, 60 k-points, 480-point k-mesh for the density of states, spin-polarised): 51 s on 16 vCPUs (AMD EPYC).", "r²SCAN+SOC single point with density of states (18 atoms, 60 k-points, 480-point k-mesh for the density of states): 3.6 min on 16 vCPUs (AMD EPYC).", "Together these used 11 vCPU-hours."]}}